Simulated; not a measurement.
{"formula": "Ca6Ag5Zn", "space_group": "Cmmm", "property": "Bader charges", "method": {"name": "r²SCAN, with Bader's analysis of the density", "program": "our DFT code", "known_error": "In our tests on over 100 crystals, our DFT code's and VASP's mean charges of an element differed by 0.01 e in the median, and by about 0.3 e at most, in perchlorates, where our DFT code's match a calculation with all the electrons."}, "notes": ["Sites are numbered by element in the order of the structure's list, and are given only where an element's atoms differ by 0.05 e or more.", "A Bader charge is not an oxidation state: in a salt it's usually smaller, and in an alloy it also counts how the atoms share the space.", "Our own script averages the atoms' charges, and gives any maximum of the density on a bond between two like atoms of a non-metal or metalloid to those atoms.", "Electrons between the atoms, as in an electride, count as an atom's unless the density has a maximum there."], "values": {"mean_charges_e": {"Ca": 1.33, "Ag": -1.35, "Zn": -1.24}, "charges_of_unlike_sites_e": {"Ag1": -1.37, "Ag2": -1.31, "Ag3": -1.38}, "mean_basin_volumes_Å3": {"Ca": 15.2, "Ag": 35.1, "Zn": 32.8}}, "structure": {"cell": {"a": 5.202, "b": 15.62, "c": 7.368}, "sites": [["Ca", "4k", 0, 0, 0.2518], ["Ca", "8n", 0, 0.334, 0.2521], ["Ag", "2b", 0.5, 0, 0], ["Ag", "4i", 0, 0.1676, 0], ["Ag", "4j", 0, 0.1658, 0.5], ["Zn", "2c", 0.5, 0, 0.5]], "relaxed_in": "r²SCAN", "starting_structure": "a calculated one from the Alexandria database"}, "ground_state": {"method": "r²SCAN", "program": "our DFT code", "energy_above_hull_meV_per_atom": 36, "magnetic_order": "none"}, "run_times": {"this_property": ["Our DFT code, r²SCAN single point with Bader charges (12 atoms, 320 k-points): 12 s on 16 vCPUs (AMD EPYC)."]}}